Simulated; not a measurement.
{"fragment": "Co(tmeda)Cl2", "formula": "CoC6H16N2Cl2", "covered_by": "I*, 6 in the cell, or 3.8 a nm²", "abbreviations": {"tmeda": "tetramethylethylenediamine, C6H16N2"}, "face": "CoSi(100)", "about": "Part of a network of reactions for the thermal atomic layer deposition of CoSi on itself. The slab was cut from the crystal at rev-vdW-DF2's lattice (a = 4.419 Å), and is 7.5 Å thick, with its lowest 50% of atoms held and Co and Si outermost. In rev-vdW-DF2 it had the lowest surface energy, by only 1 to 3%, of 29 endings of 6 low-index faces that aren't polar, each in its smallest cell, at chemical potentials midway between those of the film's equilibria with its two neighbouring solids. In rev-vdW-DF2's tests of this slab with Cl, CO and an adatom, a finer k-mesh than the energies' moved an energy of adsorption by up to 0.008 eV (0.5%), a wider cell (where the site was the same) by 0.005 eV (0.3%), and more held layers by 0.01 eV (0.7%), where the percentages are of those energies' mean size. The clean slab has no moment in rev-vdW-DF2, but r²SCAN+rVV10 has a magnetic state that is 20 meV an atom lower, which isn't used.", "method": "Plane-wave PAW DFT in our DFT code. rev-vdW-DF2 made the structures and vibrations, from starts that learned potentials proposed, and r²SCAN+rVV10, optB88-vdW and RPBE are single points on those structures. optB88-vdW is close kin to rev-vdW-DF2, so their agreement shows little. RPBE has no dispersion, so it binds large fragments too weakly, to the slab and to each other. A star marks what is adsorbed. Energies are electronic, with no zero-point energy unless they say so. PET-MAD ran with D3 dispersion. The slab is Co64Si64, with its lowest 64 atoms held, in a cell of 1.56 nm² by 27.5 Å, with a dipole correction. Its k-mesh is 2×2 shifted for structures and 2×2 shifted for energies, which are extrapolated from a Gaussian smearing of 0.2 eV. Each energy had a search for lower electronic states. rev-vdW-DF2's also tested for a magnet, and the other methods have spin only where it found one. In a bond or a structure the slab's atoms are marked (s) and the layer's (l), and z is from the slab's highest atom under the layer alone. Atoms count as bonded within 1.22 times the sum of their covalent radii plus 0.1 Å, and hollows of different stacking aren't told apart. Wavenumbers are with the slab held still, so by the reduced mass the stretch of a bond to one of its atoms is too low, by up to about half where that atom is much the lighter. The layer is held still too, so the stretch of a heavy atom's bond to one of its light atoms can be several times too low. The layer's copies are spectators, and whatever the equation names is added to them. Every structure has that same count, which stay whole on the slab but are arranged anew, and its energy is taken against the layer alone, as its own search arranged it, which needn't be the lowest way. What is added can squeeze the spectators into the rest of a small cell, which can cost more than on a wide face at this coverage. Only a metal atom that is added, bare or in a complex, may bond to spectators, and not if one of its ligands is their like. Any other bond to one counts as another species, and so as another step. Whether such a layer would form, or last at a process's temperature, isn't tested here.", "the_layer_alone_in_rev-vdW-DF2": {"copies_by_their_bonds": {"I to 1 Co and 1 Si": 6}}, "known_errors": ["Against 9 binding energies of H, O and small molecules on Ru, Rh and Ir, derived from measurements, the mean absolute error was 0.33 eV (29% of the mean size) in rev-vdW-DF2, 0.49 (43%) in r²SCAN+rVV10, 0.33 (29%) in optB88-vdW and 0.29 (25%) in RPBE. In rev-vdW-DF2, all of them were too strong. RPBE's error is mostly that of NH₃ and two alkanes, which it binds too weakly or not at all. In rev-vdW-DF2, 7 differences between them of over 0.2 eV (0.61 on average) were 25% off, and 100% had the right sign. So rev-vdW-DF2 missed our pass mark (0.2 eV and 25%, with differences under 50% off and 85% right in sign). Trends between faces are barely tested. No measured case had a halogen, a precursor or a large ligand, or was on Mo or a compound.", "In all 26 whole reactions that were checked against tabulated enthalpies (of metal halides, carbonyls and RuO₄), all four methods put the way from the gaseous precursor to the film too far uphill, by a mean 1.6 to 1.9 eV a molecule (47% to 57% of the mean size). Their spread doesn't show this error, and how it's shared among the steps is unknown.", "That check is of clean faces. Among spectators only two values were checked, water's binding among O on Ru and CO's barrier to burning among O on Rh (with 0.44 of a layer, against the measured 0.5), and the mean absolute error was 0.18 eV (20% of the mean size) in rev-vdW-DF2, 0.33 (37%) in r²SCAN+rVV10, 0.18 (21%) in optB88-vdW and 0.27 (30%) in RPBE. These are too few for a pass.", "A lower arrangement may exist. A fragment that is no step's reactant has seldom had such a start.", "Of 161 random states and tops on covered faces, a search twice as long from another seed found one lower by over 0.1 eV for 29 (18%), by 1.12 eV at most, and only a higher one for 25. It found one for 1 of the 2 that had none.", "In 14 random cases with no spin in the narrower cells, VASP's r²SCAN+rVV10 gave the saddles' heights over their two ends within 0.008 eV of this program's on average (1.0% of their mean size), and 0.04 eV at worst."], "search": "The learned potential PET-MAD relaxed 56 starts, and then 32 changes to the lowest. The starts brought the free molecule down onto the layer or into a hole in it, or took its poses from the clean face, so a lower form may lie behind a barrier. One more had DFT's state on the clean face, held while the spectators settled. Another learned potential relaxed the lowest again. DFT relaxed 5 of the proposed structures.", "reaction": "Co(tmeda)Cl2(g) → Co(tmeda)Cl2*", "its_energy_eV": {"covered": {"rev-vdW-DF2": -2.55, "optB88-vdW": -2.69, "RPBE": -0.03, "range": "2.66 eV, 151% of their mean size (0.14 eV without RPBE)", "signs": "too near zero to tell"}, "clean": {"rev-vdW-DF2": -3.72, "optB88-vdW": -3.66, "RPBE": -1.14}}, "rise_from_the_clean_face_eV": {"rev-vdW-DF2": 1.16, "optB88-vdW": 0.96, "RPBE": 1.11, "range": "0.20 eV, 19% of their mean size (0.20 eV without RPBE)", "signs": "agree"}, "in_rev-vdW-DF2": {"bonded": "Co to 1 Si; Cl to 1 Co (×2)", "bonded_on_the_clean_face": "Co to 2 Co and 2 Si; N to 1 Co; Cl to 1 Co (×2)", "bonds_to_the_slab_Å": {"Co1–Si(s)": [2.46], "Cl26–Co(s)": [2.23], "Cl27–Co(s)": [2.23]}, "own_bonds_Å": {"Co1–N6": 2.13, "C2–N6": 1.48, "N6–C7": 1.48, "N6–C11": 1.49, "C11–C14": 1.51, "C14–N17": 1.48, "N17–C18": 1.48, "N17–C22": 1.48, "Co1–Cl26": 2.23, "Co1–Cl27": 2.33}, "bader_charge_e": -0.1, "bader_charges_e": {"Co1": 0.76, "C2": 0.29, "N6": -0.94, "C7": 0.28, "C11": 0.3, "C14": 0.32, "N17": -0.94, "C18": 0.29, "C22": 0.3, "Cl26": -0.51, "Cl27": -0.52}, "work_function_eV": {"the_layer_alone": 5.19, "with_it": 4.26}, "moment_of_the_cell_μB": 2.32, "wavenumbers_cm-1": "56 61 73 82 86 105 108 133 139 144 193 196 216 226 242 254 260 269 285 300 325 332 349 372 405 431 440 457 488 582 761 786 922 934 986 990 1007 1028 1054 1080 1084 1106 1143 1166 1194 1219 1231 1262 1275 1335 1369 1388 1390 1410 1418 1420 1427 1429 1435 1438 1442 1446 1448 1454 1467 2874 2884 2892 2915 2917 2923 2981 3004 3006 3008 3009 3018 3043 3048 3058 3064", "to_the_nearest_spectators_Å": ["H23–I(l) 2.88", "C2–I(l) 3.55", "C18–I(l) 3.73"], "structure_Å": "Co1 0.00 0.00 2.28; C2 -2.77 -0.57 3.29; H3 -2.83 0.51 3.47; H4 -3.05 -0.76 2.24; H5 -3.48 -1.10 3.94; N6 -1.39 -1.04 3.53; C7 -1.28 -2.49 3.25; H8 -1.50 -2.68 2.19; H9 -2.00 -3.05 3.87; H10 -0.26 -2.84 3.46; C11 -1.06 -0.80 4.96; H12 -1.42 -1.65 5.57; H13 -1.60 0.09 5.29; C14 0.43 -0.61 5.16; H15 0.65 -0.46 6.23; H16 0.98 -1.51 4.83; N17 0.91 0.53 4.36; C18 2.38 0.59 4.42; H19 2.81 -0.35 4.08; H20 2.71 0.80 5.46; H21 2.74 1.40 3.77; C22 0.39 1.80 4.91; H23 0.79 2.64 4.32; H24 -0.71 1.84 4.85; H25 0.70 1.91 5.96; Cl26 -1.02 1.98 2.13; Cl27 1.72 -1.57 2.14; Si(s) -0.32 -0.94 0.03; Co(s) -1.28 1.21 0.05; Co(s) 1.85 -1.99 -0.05; I(l) 2.40 4.03 2.38; I(l) -4.64 -3.40 2.22; I(l) 5.46 0.35 2.34"}, "notes": ["Co(tmeda)Cl2* is bound differently on the clean face (Co to 2 Co and 2 Si; N to 1 Co; Cl to 1 Co (×2)), so the two faces' values are of unlike states."], "notes_on_the_results": {"doubts": ["Co(tmeda)Cl2* has a moment, but r²SCAN+rVV10 would make the whole slab a magnet. So that method ran without spin, and its energy includes rev-vdW-DF2's change with spin, of -0.37 eV.", "Co(tmeda)Cl2* on the clean face has a moment, but r²SCAN+rVV10 would make the whole slab a magnet. So that method ran without spin, and its energy includes rev-vdW-DF2's change with spin, of -0.00 eV."]}, "run_times": ["a search for a fragment's layers with the learned potential PET-MAD (144 atoms): 2,284 s on 16 vCPUs (AMD EPYC).", "anneals by molecular dynamics, and relaxations with a learned potential, and not DFT (134 atoms): 41 s on one shared H100.", "relaxations with a learned potential, and not DFT, 2 runs (134 to 161 atoms): 2 s each on one shared H100.", "rev-vdW-DF2 relaxation of a slab in our DFT code, 10 runs (134 to 161 atoms): 81 to 3,410 s each on 16 vCPUs (AMD EPYC, Intel Xeon).", "rev-vdW-DF2 single point on a slab in our DFT code, with a search for lower electronic states, 9 runs (134 to 161 atoms): 57 to 4,796 s each on 16 vCPUs (AMD EPYC, Intel Xeon).", "a search for a fragment's poses with the learned potential PET-MAD (155 atoms): 836 s on 16 vCPUs (AMD EPYC).", "a search for a fragment's poses among spectators with the learned potential PET-MAD (161 atoms): 2,022 s on 16 vCPUs (Intel Xeon).", "a search for spectators' places around a held fragment with the learned potential PET-MAD (161 atoms): 277 s on 16 vCPUs (Intel Xeon).", "r²SCAN+rVV10 single point on a slab in our DFT code, with a search for lower electronic states, 4 runs (134 to 161 atoms): 298 to 790 s each on 16 vCPUs (AMD EPYC, Intel Xeon).", "optB88-vdW single point on a slab in our DFT code, with a search for lower electronic states, 4 runs (134 to 161 atoms): 77 to 3,327 s each on 16 vCPUs (AMD EPYC, Intel Xeon).", "RPBE single point on a slab in our DFT code, with a search for lower electronic states, 4 runs (134 to 161 atoms): 64 to 808 s each on 16 vCPUs (AMD EPYC, Intel Xeon).", "rev-vdW-DF2 force constants of an adsorbate by finite differences in our DFT code, 5 runs (161 atoms): 1,277 to 3,483 s each on 16 vCPUs (AMD EPYC, Intel Xeon).", "rev-vdW-DF2 relaxation with a molecule's height held in our DFT code, with the learned potential PET-MAD choosing the steps (161 atoms): 1,240 s on 16 vCPUs (AMD EPYC)."]}